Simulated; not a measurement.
{"formula": "As2Te3", "space_group": "C2/m", "property": "the elastic constants, and the bulk, shear and Young's moduli", "method": {"name": "small strains, starting from the crystal as relaxed in rVV10", "program": "VASP 6.6.1", "run_in": "rVV10", "as_run": ["VASP strained the relaxed crystal, in rVV10."], "by_quantity": ["bulk modulus: rVV10, Hill's mean"], "in_general": "The cell is strained slightly along each independent direction, its atoms are relaxed, and the elastic constants are read from the stresses, in the ground state's own method and magnetic order. The moduli are Hill's means for a dense polycrystal at 0 K. They say how a perfect crystal gives at first, and nothing of when it yields or breaks. Our DFT code, VASP or ABINIT gives the forces and stresses, and our own scripts fit the constants to them. Outside our DFT code they also relax the atoms, and they correct VASP's stress for its cutoff.", "caveats": ["The moduli of chains, molecules or separate atoms can depend strongly on how dispersion forces are treated. In our tests on seven such crystals, rVV10 multiplied r²SCAN's bulk modulus by 1.0 to 2.1, most in a noble gas and least in those with hydrogen bonds."]}, "notes": ["VASP strained the relaxed crystal, in rVV10.", "The moduli of chains, molecules or separate atoms can depend strongly on how dispersion forces are treated. In our tests on seven such crystals, rVV10 multiplied r²SCAN's bulk modulus by 1.0 to 2.1, most in a noble gas and least in those with hydrogen bonds."], "caution": "Some of these results are doubtful; see the notes after them.", "values": {"bulk_modulus_in_GPa": 28, "shear_modulus_in_GPa": 17, "Young's_modulus_in_GPa": 43}, "structure": {"cell": {"a": 14.585, "b": 4.138, "c": 10.226, "beta": 96.48}, "sites": [["As", "4i", 0.1165, 0, 0.44], ["As", "4i", 0.2971, 0, 0.8595], ["Te", "4i", 0.1251, 0, 0.9649], ["Te", "4i", 0.2812, 0, 0.339], ["Te", "4i", 0.4695, 0, 0.7149]], "relaxed_in": "rVV10", "starting_structure": "a measured one from the Crystallography Open Database"}, "notes_on_the_results": {"notes": ["Elastic constants in GPa (atoms relaxed under strains of about 1%, x along a and y in the plane of a and b): C₁₁ = 44.3, C₁₂ = 10.8, C₁₃ = 12.1, C₂₂ = 81.8, C₂₃ = 26.9, C₃₃ = 42.7, C₄₄ = 33.1, C₅₅ = 16.3, C₆₆ = 10.8, C₁₅ = −6.5, C₂₅ = 10.5, C₃₅ = 1.3, C₄₆ = 7.5.", "A polycrystal, by Hill's mean: bulk modulus 28.2 GPa, shear modulus 17.2 GPa, Young's modulus 42.9 GPa, Poisson's ratio 0.25. The crystal is so anisotropic that the mean is only a rough guide, since Reuss's and Voigt's bounds put the shear modulus between 14.4 and 20.0 GPa."]}, "run_times": {"this_calculation": ["The learned potential PET-OMat, finite-difference Hessian to precondition DFT's relaxation, 9 runs (10 atoms): 8 to 14 s each on 4 vCPUs, summing to 1.8 min.", "VASP, rVV10 relaxation in a fixed cell for the elastic constants, 9 runs (10 atoms, 1,176 k-points): from 34 min (3 steps) to 92 min (5 steps) on 16 vCPUs, summing to 8.5 h.", "VASP, rVV10 single point for the elastic constants (10 atoms, 1,176 k-points): 15 min on 16 vCPUs (AMD EPYC).", "Together these used 140 vCPU-hours."]}}